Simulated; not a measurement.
{"formula": "CoSb2", "space_group": "P2_1/c", "property": "orbital make-up of the electronic states", "method": {"name": "r²SCAN, with Löwdin's projections of the states", "program": "our DFT code", "known_error": "In our tests on 61 crystals, our DFT code and VASP agreed within 0.05 eV on a centre and 1 point on a share nine times in ten, but another choice of orbitals often changes a share by 10 to 60% of itself, and typically moves a centre by 0.1 eV, or by 0.3 for an early metal's d and 0.7 for a metal's p."}, "notes": ["Our DFT code projects the states on free atoms' orbitals, made orthogonal by Löwdin's method, and our own script averages over energy, so counts and shares are approximate.", "A shell's centre is the mean energy of the middle 80% of its filled states, over all its element's atoms, and its marks are the means around their 10% and 90% points. Its count includes its share of the bonds, so a formally empty shell has one too.", "Energies are from the Fermi level, and states are counted down to −12 eV, or −17 for Sb 5s and Sb 5p. A shell may have gaps between its marks, so its centre is a mean and needn't be a level. Weight in a distant band can pull a mark far out, and the centre too.", "Densities of states are of both spins, and are converged to about 5%, except beside narrow peaks and in dips. Those at the Fermi level are averaged over about 0.1 eV, so beside a steep edge they take in its tail.", "The rest of the states lies in shells that aren't named, such as most elements' outer s, or in no orbital, as between the atoms. Most metals' empty p shells aren't projected on, so their neighbours' counts and shares take in part of that weight.", "These states are calculated without spin–orbit coupling, which would split Sb 5p.", "The remaining notes are on the crystal's structure and ground state.", "r²SCAN puts the magnetic metals Cr, Fe and Co too low in energy beside many of their compounds, so one that has been made can seem unstable, most of all where that element is among its competing phases."], "values": {"filled_shells": {"Co 3d": {"electrons_per_atom": 8.0, "centre_eV": -1.82, "lower_mark_eV": -3.4, "upper_mark_eV": -0.9}, "Sb 5s": {"electrons_per_atom": 1.7, "centre_eV": -9.48, "lower_mark_eV": -11.8, "upper_mark_eV": -5.0}, "Sb 5p": {"electrons_per_atom": 3.3, "centre_eV": -3.38, "lower_mark_eV": -7.5, "upper_mark_eV": -1.0}}, "states_at_the_fermi_level_per_eV_per_atom": 0.11, "mean_states_per_eV_per_atom_in_ranges_from_the_fermi_level": {"−1.5 to 0 eV": 0.89, "−0.3 to 0 eV": 0.086, "0 to 0.3 eV": 0.23, "0 to 1.5 eV": 0.46}, "shares_at_the_fermi_level_percent": {"Co 3d": 53, "Sb 5p": 39, "Sb 5s": 4, "the rest": 3}, "states_at_the_fermi_level_per_eV_per_atom_of_its_element": {"Co 3d": 0.18, "Sb 5s": 0.007, "Sb 5p": 0.065}}, "structure": {"cell": {"a": 6.491, "b": 6.38, "c": 6.527, "beta": 116.97}, "sites": [["Co", "4e", 0.2307, 0, 0.2195], ["Sb", "4e", 0.1514, 0.6429, 0.3344], ["Sb", "4e", 0.3526, 0.1393, 0.6313]], "relaxed_in": "r²SCAN", "starting_structure": "a calculated one from the Materials Project"}, "ground_state": {"method": "r²SCAN", "program": "our DFT code", "energy_above_hull_meV_per_atom": 36, "magnetic_order": "none"}, "notes_on_the_results": {"notes": ["Within 1.5 eV of the Fermi level the density of states, per eV and atom and averaged over about 0.1 eV, is highest (1.96) at the lower end of that range. Within 1.5 eV of the Fermi level it is lowest (0.076) at −0.10 eV."]}, "run_times": {"this_property": ["Our DFT code, r²SCAN single point with density of states (12 atoms, 6×6×6 k-mesh, 1,584-point k-mesh for the density of states): 76 s on 16 vCPUs (AMD EPYC)."]}}